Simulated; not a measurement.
{"formula": "GaPoBr", "space_group": "P2_1/c", "property": "point defect", "of": {"defect": "interstitial Po"}, "method": {"name": "r²SCAN+rVV10 supercell at one k-point, searched from several starting structures in PBEsol, corrected for its size, and set against HSE06's band edges", "program": "VASP 6.6.1, with our DFT code for the band edges and the permittivity, and pydefect 0.10.1 for the correction", "known_error": "This sort of defect wasn't checked systematically, but donors' levels deeper than 0.1 eV were 0.4 eV from measured ones on average, and anion vacancies' 0.6 eV; formation energies were 0.5 eV off for Schottky and Frenkel pairs, nearly all in halides, and a like calculation of neutral oxygen vacancies was 0.8 eV off."}, "notes": ["Charges from +2 to −2 were calculated, in a supercell of 48 atoms whose images lie 11.0 Å apart. There, at one mean-value k-point, away from Γ, VASP relaxed 22 defect structures with PBEsol, and then, with r²SCAN+rVV10, the best at each charge that the defect held. A relaxation stops, often at its first step in the second functional, once it is predicted to gain under 4 meV more in the first or 8 meV in the second, and that gain is counted. One that runs out of steps may have up to 50 meV left. The size correction (after Kumagai and Oba) uses a static permittivity of 6.0 to 12.3 by axis.", "Br₂ is taken as no richer than at 1000 K and 1 bar, and all else is at 0 K.", "The remaining notes are on the crystal's structure and ground state.", "Nearly all the compounds of Po from which the hull is built are copies of like elements' compounds, so a missing competing phase is likelier than usual.", "Without spin–orbit coupling, the gap in r²SCAN+rVV10 of a compound of Pb, Bi or Po can be far wider than the real one, as it is in PbTe and Bi₂Te₃.", "With spin–orbit coupling a gap in r²SCAN+rVV10 is usually too narrow, so it needn't be nearer the real one than the gap without."], "caution": "Some of these results are doubtful; see the notes after them.", "values": {"host_band_gap_eV": 2.19, "stable_charges": [2, 0, -1, -2], "further_charges_may_be_stable": true, "transition_levels": [{"charges": "+2/0", "above_valence_band_eV": 0.81, "below_conduction_band_eV": 1.39}, {"charges": "0/-1", "above_valence_band_eV": 1.8, "below_conduction_band_eV": 0.39}, {"charges": "-1/-2", "above_valence_band_eV": 1.81, "below_conduction_band_eV": 0.38}], "formation_energy_with_fermi_level_at_valence_band_top_eV": {"+2": 0.39, "+1": 1.28, "0": 2.01, "-1": 3.81, "-2": 5.62}, "formation_energy_with_fermi_level_in_mid_gap_eV": 2.01, "growth_for_these_energies": {"favours_the_defect": "most", "chemical_potentials_from_elements_at_0_K_eV": {"Po": 0.0}, "in_equilibrium_with": ["elemental Po"]}, "opposite_growth": {"chemical_potentials_from_elements_at_0_K_eV": {"Po": -0.25}, "in_equilibrium_with": ["solid GaBr₃ from the Materials Project", "solid Ga₃Po₃Br (structure by analogy)"], "adds_to_formation_energy_eV": 0.25}, "unpaired_electrons": {"+2": 0, "0": 0, "-1": 1, "-2": 0}, "capture_of_a_carrier": {"charge_before": 2, "captures": "electron", "zero_phonon_line_eV": 1.31, "relaxation_energy_eV": 0.46, "mean_phonon_energy_meV": 10, "huang_rhys_factor": 44.7, "classical_barrier_to_nonradiative_capture_eV": 0.4, "emission_peak_if_radiative_eV": 0.85, "emission_width_at_300_K_eV": 0.36}}, "structure": {"cell": {"a": 7.424, "b": 7.317, "c": 8.154, "beta": 117.71}, "sites": [["Ga", "4e", 0.0341, 0.1999, 0.3983], ["Po", "4e", 0.2063, 0.6379, 0.9322], ["Br", "4e", 0.3195, 0.1153, 0.0833]], "relaxed_in": "r²SCAN+rVV10", "starting_structure": "a guess, made by putting other elements into another crystal's structure, with its cell estimated from like compounds, by learned potentials and a fit to DFT's volumes"}, "ground_state": {"method": "r²SCAN+rVV10", "program": "our DFT code", "energy_above_hull_meV_per_atom": 20, "magnetic_order": "none"}, "notes_on_the_results": {"notes": ["Aligned by the mean electrostatic potential, HSE06's valence-band top lies 0.22 eV below r²SCAN+rVV10's, and its conduction-band bottom 0.18 eV above r²SCAN+rVV10's, whose gap is 1.79 eV with the supercell's settings. These values leave out spin–orbit coupling, which narrows the ground state's gap by 0.56 eV. Unless it is said below, a deep level stays put while those edges move, so its depth changes by that edge's shift.", "The level (+2/0) takes more than one electron at once, but there the charge +1 lies 0.08 eV higher, so near that a negative U isn't shown.", "At a charge of −2, it has 2 Ga at 2.69 to 2.75 Å, and 2 Br atoms have moved 1.2 to 1.4 Å away from it. At a charge of −1, with one unpaired electron and 80% of the atoms' spin on two Po, it has 1 Ga at 2.59 Å, and one Br atom has moved 2.0 Å away from it. At a charge of 0, it has 1 Ga at 2.59 Å and 1 Br at 2.66 Å, and one Br atom has moved 1.4 Å away from it. At a charge of +2, it has 1 Ga at 2.65 Å, 2 Po at 2.93 to 2.96 Å and 1 Br at 3.17 Å, and one Ga atom has moved 1.6 Å away from it.", "At a charge of +2 the defect can capture an electron from the conduction-band bottom, which frees 1.31 eV. The atoms then move, by 9.7 amu^½ Å in mass-weighted distance, and give 0.46 eV to phonons, so the emission peaks at 0.85 eV. Of that relaxation, 0.08 eV is the correction for the cell's size, mostly for the ions' polarisation beyond it. The motion and its forces are only those within the cell. By the forces that set off that motion, the phonons' mean energy is 10 meV, and so the Huang–Rhys factor is 45. That makes the band 0.16 eV wide at half its height in the cold, and 0.36 eV at 300 K. The two states' parabolas cross 0.40 eV up, which is the classical barrier to capture without light. Any error in HSE06's gap passes into these energies. This capture is at the level (+2/+1), 0.89 eV above the valence-band top and 1.31 eV below the conduction-band bottom. That isn't among the levels above, since the state at a charge of +1 misses being stable by 0.08 eV where it comes nearest. In that state, with one unpaired electron and 64% of the atoms' spin on two Po, it has 1 Ga at 2.62 Å and 2 Po at 2.90 to 3.14 Å, and one Ga atom has moved 1.5 Å away from it. Stiff modes rule the phonons' mean energy, so the Huang–Rhys factor is a lower bound. In our tests in GaN, this method's emission peaks were 0.15 to 0.9 eV too low.", "At a charge of +2 and −2 at least one starting structure didn't settle, or rearranged the whole cell, and is left out. Not every starting structure settled in the search for a distortion that traps a hole at a charge of −2, so a lower state at a charge of −1 may have been missed.", "These further numbers aren't settled. At a charge of −1 the search for a trapped hole found one that is bound by 1.88 eV, but without the hole that structure relaxes in PBEsol to 0.36 eV below the counted one at −2. The distortion that traps the hole costs 0.18 eV, so that its light would peak at 0.13 eV.", "The charge −1 is stable by only 0.01 eV, which is within this method's error, so it may not be stable at all. Each charge's spin was chosen at a k-point that splits degenerate levels, and in PBEsol unless another came close there, so a higher one may be the true one. Only its likeliest places were calculated, so a lower one may have been missed. At a charge of −1 it has pushed one Br so far that it may have taken that atom's site, and left that atom as the interstitial. The two may then cost less apart. Only the nearest neighbours are listed, so longer bonds may be left out.", "The remaining notes are on the crystal's structure and ground state.", "The crystal lies 20 meV per atom above another structure of this formula, one built by analogy with a form of GaTeCl, in space group Pnnm."]}, "run_times": {"this_property": ["Our DFT code, r²SCAN single point (12 atoms, 30 k-points): 18 s on 4 vCPUs (Intel Xeon).", "Our DFT code, r²SCAN single point (12 atoms, 5×5×5 k-mesh): 14 s on 16 vCPUs (Intel Xeon).", "Our DFT code, r²SCAN single point with band energies (12 atoms, 30 k-points, bands at 85 k-points): 25 s on 16 vCPUs (Intel Xeon).", "Our DFT code, r²SCAN single point with band energies, 3 runs (12 atoms): from 23 s (30 k-points, bands at 10 k-points) to 44 s (48 k-points, bands at 4 k-points) on 4 vCPUs (Intel Xeon), summing to 1.7 min.", "Our DFT code, HSE06 single point with band energies (12 atoms, 30 k-points, bands at 2 k-points): 3.3 min on 16 vCPUs (Intel Xeon).", "Our DFT code, r²SCAN DFPT Γ-point phonons, permittivity and Born charges with their ground state (12 atoms, 36 k-points, 360-point k-mesh for the field's response in a reduced basis): 26 min on 16 vCPUs (Intel Xeon).", "pydefect, finite-size charge corrections, 27 runs: 2 to 4 s each on 4 vCPUs, summing to 65 s.", "Its runs, timed or not, include those on the perfect crystal, and any on an element, but not those behind its hull of competing phases."]}}